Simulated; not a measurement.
{"title": "A matched pair for the selective deposition of Mo: MoO₂Cl₂, with hexyne as the inhibitor, on oxidised Mo and on HfO₂", "precursor": "MoO₂Cl₂ [dichlorodioxomolybdenum]", "inhibitor": "hexyne [3-hexyne]", "co-reactant": "H₂ [hydrogen]", "series": ["Selective deposition: MoO₂Cl₂ [dichlorodioxomolybdenum], after hexyne [3-hexyne], on two surfaces. The first is each member in turn, and the second is amorphous HfO₂ with 6.7 OH per nm²", "Selective deposition: MoO₂Cl₂ [dichlorodioxomolybdenum], after each inhibitor, on two surfaces. The first is amorphous MoO₃ with 4.1 OH per nm² (a model of molybdenum's native oxide), and the second is amorphous HfO₂ with 6.7 OH per nm²"], "method": "Plane-wave PAW DFT, on periodic slabs. Learned potentials quenched any glass and proposed the poses and paths, and r²SCAN+rVV10 refined the lowest, so it gives the structures, bond lengths and charges. The other functionals' energies are single points on those structures, with hybrids only where the slab has a gap. A lower pose or path may exist, and only a few sorts of first reaction were searched. On a layer those were up to three sorts at what is left of the surface, and one attack on the inhibitor.", "known_errors": "Such calculations failed our test of whether they predict a measured selectivity. A kinetic rule, which we fixed beforehand, turned their energies into a call of growth on one surface, on the other, or with no selectivity. It was right for 22 of 50 published cases (44%), where always saying “no selectivity” is right for 25. Of the 25 selective cases it got 6 and had 3 backwards, and it called 9 of the other 25 selective. Where all the functionals agreed it was right for 19 of 38. On 24 further cases it got 11, as does that same guess. This tests the slabs, the energies and that rule together, and says nothing of any one energy's accuracy. The simpler comparisons of rates that are given here weren't tested themselves, and neither they nor the methods' agreement should be read as a forecast of whether or where a film grows. Each surface is one small, ideal patch, which is taken to stay as it is. A rate is that of the most reactive site that was found, however scarce, so a face with few such sites can seem as reactive as one with many. Steps, grain boundaries, dirt, later reactions, the precursor's decomposition in the gas and the growth of nuclei are left out, so a ratio of first steps' rates isn't a film's selectivity. This method's transition states missed our check against measurements: r²SCAN+rVV10 put 18 of 19, mostly of small molecules on silicon and metals, lower against the gas than experiments do, and was off by 0.38 eV on average (76% of their mean size, or 3.7 decades in a rate at 250 °C), and rev-vdW-DF2 by 0.30 eV (59%). A second check judged r²SCAN+rVV10's mean errors by pass marks that we fixed beforehand. Its measurements are mostly of small molecules, and its desorptions mostly of weakly bound ones, near 200 K. The 55 free-energy barriers to desorption from metals were 22% off, mostly too high, which passes, but is no better than guessing one value for all (rev-vdW-DF2 was 30% off, mostly too low, and misses). Without Au and Ag r²SCAN+rVV10's error is 32%, which would miss. The 31 on bare oxides and graphite were 18% off, which passes (rev-vdW-DF2 was 29% off, and misses). The 20 prefactors of desorption were 1.5 decades off, mostly too high, which only just passes, but is no better than guessing one value for all. The 16 free-energy barriers to a first reaction on metals were 26% off, mostly too low, which misses (rev-vdW-DF2 was 26% off, mostly too low, and misses). The 14 free-energy barriers to a layer's decomposition on metals were 51% off, mostly too high, which misses, and is no better than guessing one value for all (rev-vdW-DF2 was 50% off, and misses). The worst was four times too high, in a perfect layer that left its fragments no free site, and 3 more layers gave no value. The 10 chances that a precursor reacts at a collision were 4.2 decades off, too high in 8, which misses, and is no better than guessing one value for all (rev-vdW-DF2 was 4.0 decades off, too high in 8, and misses). About half of those references are our estimates from the dose that saturates a face, whereas the calculation is for its best site. The 12 chances that H₂ or CH₄ reacts at a collision with a metal were 1.6 decades off, too high in 12, which passes (rev-vdW-DF2 was 1.0 decades off, too high in 10, and passes). The 43 full layers' densities were 27% off, which misses. On metals the outcome was right for 42 of 43 molecules that react on heating, and 18 of 27 that leave whole, which misses. Another 5 of its slowest cases hadn't ended. No rate was checked for a precursor of Mo, Ru or Hf, on a native oxide, or for any precursor on a layer.", "definitions": "Energies are electronic ones, in eV, with no zero-point term. A binding energy, a top and a reaction energy count from the surface and the molecule apart, and are negative where they lie lower. A reaction's top is its highest saddle, or what stands in for one, and its products may lie higher still. Its barrier is that top above the whole molecule's bound state, as it's given. No barrier was searched between that state and the gas or a path's start, so the desorption barrier is taken as the binding's size. A reaction's values are those of the site where its path was followed, and its product may lie lower at another. A table of the fastest reaction's rates takes each method's own fastest at each temperature. But on a layer each reaction's way in from the gas was followed too, and gives the top where it's the harder step. A layer's loss counts from the intact layer, with any co-reactant apart. It's that of one of the better-held molecules, so a weaker one may go sooner, and the last ones later. A method that has no value for it is given r²SCAN+rVV10's in the fates. Those and the uptakes are a freshly dosed layer's, before any co-reactant. A star marks what is bound to the surface, and ·H a molecule or ligand that has taken up a hydrogen.", "rates": {"about": "Rates are by transition-state theory, from each named method's energies on r²SCAN+rVV10's structures, with a value for each temperature. The spread is the range of the methods' logarithms. rev-vdW-DF2 and optB88-vdW are close kin, so their agreement shows little. Gases are ideal, with their translation, rigid rotation, symmetry number and spin. Calculated vibrations are r²SCAN+rVV10's harmonic ones, of the whole molecule and of the surface's light atoms that it engages. A small imaginary one counts as real, and any under 50 cm⁻¹ is raised to that. Vibrations from the clean face are r²SCAN+rVV10's harmonic ones for the same sort of state without the inhibitor, so they leave out any entropy that crowding takes. Estimated vibrations come from a rule of ours, which turns a gas's rigid motions into soft vibrations and is fitted to calculated ones, so their prefactors are only typical ones. On 919 calculated states, most of them outside that fit, it misses the free energy's thermal part by 12% on average (about 13-fold in a rate at 280 °C), and by far more with bulky ligands, so it's shifted to match a like calculated state where there is one. Every site is taken to cover 0.2 nm², to match the calculated one, to ignore its neighbours and to trap each molecule that strikes it while it's empty. Desorption follows from that by detailed balance. “At once” marks a constant over kT/h, about 10¹³ s⁻¹, where this theory fails and no spread is given. A reaction's rate is how fast an unreacted site is converted for good, if that were its only reaction. A product can fall back until its by-product leaves, or until a further step uses it up, which is assumed to take a second. Only the time that a site spends unreacted is counted, so a rate can exceed that step's. A layer's group that leaves as a molecule counts as lost only once it's in the gas. The rate includes the wait for a molecule, so it can't exceed the collisions, and methods that all reach that limit may still differ on the barrier. Tunnelling, other conformers and a weakly bound molecule's free gliding are left out, so the spread isn't the whole error. These are single steps on an ideal face, and not rates of growth.", "celsius": [250, 400, 550], "pressures_Pa": {"precursor": 10, "inhibitor": 100, "co-reactant": 100}}, "surfaces": {"oxidised Mo": {"is": "amorphous MoO₃ with 4.1 OH per nm² (a model of molybdenum's native oxide)", "note": "This is one patch of 1.5 nm² of one glass, whose sites differ from each other and from other patches'. It has a hollow about 5 Å deep. All of its Mo is Mo(VI), where a real native oxide has lower oxides and the metal beneath it, which can take or give electrons.", "slab's_band_edges_from_the_vacuum_eV": {"r²SCAN+rVV10": {"highest_filled": -8.36, "lowest_empty": -6.07}, "HSE06-D3(BJ)": {"highest_filled": -9.15, "lowest_empty": -5.84}}}, "HfO₂": {"is": "amorphous HfO₂ with 6.7 OH per nm²", "note": "This is one patch of 1.2 nm² of one glass, whose sites differ from each other and from other patches'.", "slab's_band_edges_from_the_vacuum_eV": {"r²SCAN+rVV10": {"highest_filled": -5.69, "lowest_empty": -1.4}, "HSE06-D3(BJ)": {"highest_filled": -6.39, "lowest_empty": -1.07}}}}, "precursor_on_the_clean_surfaces": {"oxidised Mo": {"cell": "1.46 nm², 105 atoms before the gas, 1×1 k-points and 540 eV", "doubts": ["Some of these results are doubtful; see the notes after them."], "whole_molecule": {"shortest_distances_Å": {"its Mo to the face's O": 2.22, "its O to the face's H": 1.77}, "its_most_stretched_bond": "Mo–O, by 4%", "bader_charge_of_the_bound_molecule_e": -0.01, "binding_energy_eV": {"r²SCAN+rVV10": -0.94, "rev-vdW-DF2": -0.75, "optB88-vdW": -0.94, "HSE06-D3(BJ)": -0.81, "ωB97M-V": -0.69, "spread": "0.25 eV (27%)"}, "vibrations": "calculated", "desorption": {"log10_prefactor_per_second_at_400_C": 17.4, "log10_rate_constant_per_second": {"r²SCAN+rVV10": [9.6, 11.3, 12.4], "rev-vdW-DF2": [11.4, 12.7, "at once"], "optB88-vdW": [9.5, 11.3, 12.4], "HSE06-D3(BJ)": [10.8, 12.3, 13.2], "ωB97M-V": [12.0, "at once", "at once"], "spread": [null, null]}}}, "fastest_reaction_by_r²SCAN+rVV10_at_400_C": {"equation": "O–H* + MoO₂Cl₂ → O–MoO₂Cl* + HCl", "doubts": ["Some of these results are doubtful; see the notes after them."], "sort": "exchange of its Cl with the face's O–H", "lengths_at_its_top_Å": {"O–H, parting": 1.4, "H–Cl, forming": 1.43, "Mo–O, forming": 1.93}, "reaction_energy_with_the_by_product_in_the_gas_eV": {"r²SCAN+rVV10": 0.02, "rev-vdW-DF2": 0.11, "optB88-vdW": -0.05, "HSE06-D3(BJ)": -0.19, "ωB97M-V": -0.05, "spread": "0.30 eV"}, "vibrations": "calculated and estimated", "log10_prefactor_per_second_at_400_C": 13.3, "notes_on_the_results": {"doubts": ["A constrained structure stands in for its transition state, so its rate is rough."]}}, "other_reactions": [{"equation": "MoO₂Cl₂ → MoO₂Cl* + Cl*", "doubts": ["Its top is the highest structure on the lowest way through all that DFT's search calculated, and may be no true saddle."], "r²SCAN+rVV10": {"reaction_energy_eV": -0.61}, "notes_on_the_results": {"doubts": ["At 400 °C its product mostly falls back."]}}, {"equation": "O–H* + MoO₂Cl₂ → O–MoOCl₂(OH)*", "no_result": "DFT followed it, but its top, its product or its rate was unsound, so its values are left out. As calculated it wasn't clearly faster than those that are given, though it might be."}], "notes_on_the_results": {"doubts": ["D3's coefficients for Mo switch near these structures, by a step of about 0.18 eV for each such atom, so HSE06-D3(BJ)'s values are less sure."]}}, "HfO₂": {"cell": "1.19 nm², 105 atoms before the gas, 1×1 k-points and 540 eV", "doubts": ["Some of these results are doubtful; see the notes after them."], "whole_molecule": {"shortest_distances_Å": {"its Mo to the face's O": 2.07, "its O to the face's Hf": 2.21, "its Cl to the face's H": 2.14}, "its_most_stretched_bond": "Mo–Cl, by 9%", "bader_charge_of_the_bound_molecule_e": -0.22, "binding_energy_eV": {"r²SCAN+rVV10": -1.92, "optB88-vdW": -1.7, "HSE06-D3(BJ)": -1.88, "ωB97M-V": -1.86}, "vibrations": "calculated", "desorption": {"log10_prefactor_per_second_at_400_C": 18.1, "log10_rate_constant_per_second": {"r²SCAN+rVV10": [0.8, 4.7, 7.1], "rev-vdW-DF2": [4.8, 7.8, 9.7], "optB88-vdW": [3.0, 6.4, 8.5], "HSE06-D3(BJ)": [1.3, 5.0, 7.4], "ωB97M-V": [1.4, 7.5]}}}, "fastest_reaction_by_r²SCAN+rVV10_at_400_C": {"equation": "O–H* + MoO₂Cl₂ → O–MoO₂Cl* + HCl", "doubts": ["Some of these results are doubtful; see the notes after them."], "sort": "exchange of its Cl with the face's O–H", "lengths_at_its_top_Å": {"O–H, parting": 1.37, "H–Cl, forming": 1.44, "Mo–O, forming": 1.89}, "reaction_energy_with_the_by_product_in_the_gas_eV": {"r²SCAN+rVV10": -1.02, "rev-vdW-DF2": -0.77, "optB88-vdW": -0.89, "HSE06-D3(BJ)": -1.1, "ωB97M-V": -1.01, "spread": "0.33 eV (32%)"}, "the_same_with_the_product_settled_to_a_lower_form_which_the_rates_do_not_use_eV": {"r²SCAN+rVV10": -1.22, "rev-vdW-DF2": -0.93, "optB88-vdW": -1.05, "HSE06-D3(BJ)": -1.31, "ωB97M-V": -1.21, "spread": "0.38 eV (31%)"}, "desorption_barrier_of_the_by_product_eV": {"r²SCAN+rVV10": 0.36, "rev-vdW-DF2": 0.33, "optB88-vdW": 0.36, "HSE06-D3(BJ)": 0.38, "ωB97M-V": 0.28, "spread": "0.10 eV (28%)"}, "vibrations": "calculated", "log10_prefactor_per_second_at_400_C": 12.4, "notes_on_the_results": {"doubts": ["An approximate top stands in for its transition state, so its rate is rough.", "Its top is a saddle that a separate search of ours found, and wasn't converged again here."]}}, "other_reactions": [{"equation": "MoO₂Cl₂ → MoO₂Cl* + Cl*", "doubts": ["Some of these results are doubtful; see the notes after them."], "r²SCAN+rVV10": {"reaction_energy_eV": -1.87}, "notes_on_the_results": {"doubts": ["At 400 °C its product mostly falls back.", "One of its bonds parts where no saddle was located, so its saddle is that of another stage.", "Its saddle is very loose, or another motion's."]}}, {"equation": "O–H* + MoO₂Cl₂ → O–MoOCl₂(OH)*", "doubts": ["Some of these results are doubtful; see the notes after them."], "r²SCAN+rVV10": {"reaction_energy_eV": -1.96}, "notes_on_the_results": {"doubts": ["At 400 °C its product mostly falls back.", "Its reaction energy is that of a lower form of the product, to which no way was calculated."]}}], "notes_on_the_results": {"doubts": ["D3's coefficients for Mo switch near these structures, by a step of about 0.09 eV for each such atom, so HSE06-D3(BJ)'s values are less sure."]}}}, "inhibitor_on_the_clean_surfaces": {"HfO₂": {"cell": "1.19 nm², 105 atoms before the gas, 1×1 k-points and 540 eV", "whole_molecule": {"shortest_distances_Å": {"its C to the face's Hf": 2.91}, "bader_charge_of_the_bound_molecule_e": 0.02, "binding_energy_eV": {"r²SCAN+rVV10": -0.95, "rev-vdW-DF2": -0.77, "optB88-vdW": -1.01, "HSE06-D3(BJ)": -1.05, "ωB97M-V": -1.04, "spread": "0.28 eV (29%)"}, "vibrations": "calculated", "desorption": {"log10_prefactor_per_second_at_400_C": 16.7, "log10_rate_constant_per_second": {"r²SCAN+rVV10": [8.8, 10.6, 11.7], "rev-vdW-DF2": [10.6, 12.0, 12.8], "optB88-vdW": [8.3, 10.2, 11.3], "HSE06-D3(BJ)": [7.9, 9.9, 11.1], "ωB97M-V": [8.0, 10.0, 11.2], "spread": [2.7, 2.1, 1.7]}}}, "fastest_reaction_by_r²SCAN+rVV10_at_400_C": {"equation": "O–H* + hexyne → O–(hexyne·H)*", "doubts": ["Some of these results are doubtful; see the notes after them."], "sort": "addition of the face's O–H across its C≡C bond", "lengths_at_its_top_Å": {"O–H, parting": 0.99, "O–H, forming": 1.73, "O–C, forming": 2.08}, "bader_charge_of_the_gas's_atoms_at_its_end_e": 0.55, "reaction_energy_eV": {"r²SCAN+rVV10": -1.93, "rev-vdW-DF2": -1.78, "optB88-vdW": -1.92, "HSE06-D3(BJ)": -2.05, "ωB97M-V": -1.83, "spread": "0.27 eV (14%)"}, "vibrations": "calculated", "log10_prefactor_per_second_at_400_C": 10.8, "notes_on_the_results": {"doubts": ["Its top is that of an earlier step, on the one way that DFT traced back from its path's start, and another way might be lower."]}}}}, "inhibitor_layers": {"oxidised Mo": {"form": "a layer of C₆H₁₁ from hexyne, held by C–O bonds, in place of some of the face's H (hexyne + H* → C₆H₁₁*)", "doubts": ["Some of these results are doubtful; see the notes after them."], "molecules_in_the_cell": 4, "molecules_per_nm2": 2.7, "height_Å": 3.5, "bonds_to_the_face": {"C–O": {"for_each_molecule": 1.0, "mean_Å": 1.37}}, "share_of_the_face_hidden_from_above": 0.85, "widest_opening_from_above_Å": 2.0, "widest_opening_with_one_missing_Å": 3.8, "face's_protons_left_in_the_cell": {"O–H": 2}, "energy_of_adding_the_first_eV": {"r²SCAN+rVV10": -1.92, "rev-vdW-DF2": -1.86, "optB88-vdW": -2.07, "HSE06-D3(BJ)": -1.84, "spread": "0.23 eV (12%)"}, "loss_by_heat": {"equation": "C₆H₁₁O* + H* → C₆H₁₂O", "doubts": ["The C₆H₁₂O that leaves is the enol. The ketone wasn't searched, and may leave sooner.", "Some of these results are doubtful; see the notes after them."], "note": "In r²SCAN+rVV10 its top is crossed far faster than this, and the rate is set by the escape of what leaves.", "reaction_energy_with_the_by_product_adsorbed_eV": {"r²SCAN+rVV10": 0.85, "rev-vdW-DF2": 0.8, "optB88-vdW": 0.81, "HSE06-D3(BJ)": 0.87, "spread": "0.07 eV (8%)"}, "reaction_energy_with_the_by_product_in_the_gas_eV": {"r²SCAN+rVV10": 2.72, "rev-vdW-DF2": 2.47, "optB88-vdW": 2.89, "HSE06-D3(BJ)": 2.52, "spread": "0.42 eV (15%)"}, "vibrations": "calculated", "log10_rate_per_molecule_per_second": {"r²SCAN+rVV10": [-0.7, 2.8], "rev-vdW-DF2": [-3.9, 1.1, 4.3], "optB88-vdW": [-8.0, -2.0], "HSE06-D3(BJ)": [-4.4, 0.7, 4.0]}, "notes_on_the_results": {"doubts": ["D3's coefficients for Mo switch near these structures, by a step of about 0.17 eV for each such atom, so HSE06-D3(BJ)'s values are less sure.", "The step C₆H₁₁O* + H* → C₆H₁₂O uses up a cell's 2 remaining acidic H, so by itself it can take at most 2 of its 4 molecules, and only thins the layer.", "The layer is crowded, in that its weakest molecule gains 0.3 eV less than a lone one in r²SCAN+rVV10. Any one molecule's loss can relieve that, so a fast loss may only thin the layer."]}}, "loss_by_H₂": {"equation": "C₆H₁₁* + H₂ → C₆H₁₂ + H*", "doubts": ["The C₆H₁₂O that leaves is the enol. The ketone wasn't searched, and may leave sooner.", "Some of these results are doubtful; see the notes after them."], "reaction_energy_with_the_by_product_in_the_gas_eV": {"r²SCAN+rVV10": -0.11, "rev-vdW-DF2": -0.05, "optB88-vdW": 0.18, "HSE06-D3(BJ)": -0.22, "spread": "0.40 eV (364%)"}, "vibrations": "calculated", "log10_rate_per_molecule_per_second": {"r²SCAN+rVV10": [-11.8, -8.1, -5.8], "rev-vdW-DF2": [-12.0, -8.3, -5.9], "optB88-vdW": [-11.1, -7.6], "HSE06-D3(BJ)": [-11.7, -8.1, -5.8]}, "notes_on_the_results": {"doubts": ["D3's coefficients for Mo switch near these structures, by a step of about 0.17 eV for each such atom, so HSE06-D3(BJ)'s values are less sure.", "The layer is crowded, in that its weakest molecule gains 0.3 eV less than a lone one in r²SCAN+rVV10. Any one molecule's loss can relieve that, so a fast loss may only thin the layer."]}}, "notes_on_the_results": {"doubts": ["D3's coefficients for Mo switch near these structures, by a step of about 0.18 eV for each such atom, so HSE06-D3(BJ)'s values are less sure."]}}, "HfO₂": {"no_layer": "No layer was built, since by r²SCAN+rVV10 the whole molecule leaves within a second even at 100 °C, and no reaction that was found would leave a lasting product within an hour at 1 kPa and up to 400 °C."}}, "precursor_on_a_full_layer": {"oxidised Mo": {"note": "These take the layer as given, though r²SCAN+rVV10 doesn't show it to stay at 550 °C.", "cell": "1.46 nm², with 169 atoms in the slab and its layer, 1×1 k-points and a cutoff of 540 eV", "doubts": ["Some of these results are doubtful; see the notes after them."], "not_searched": ["The clean face's reaction O–H* + MoO₂Cl₂ → O–MoOCl₂(OH)* wasn't searched here.", "The clean face's reaction MoO₂Cl₂ → MoO₂Cl* + Cl* wasn't searched here."], "whole_molecule": {"shortest_distances_Å": {"its Mo to the face's O": 2.18}, "height_of_its_Mo_above_the_undisturbed_layer's_highest_heavy_atom_Å": -0.7, "bader_charge_of_the_bound_molecule_e": -0.12, "binding_energy_eV": {"r²SCAN+rVV10": -0.73, "rev-vdW-DF2": -0.57, "optB88-vdW": -0.78, "HSE06-D3(BJ)": -0.73, "spread": "0.21 eV (29%)"}, "vibrations": "estimated", "desorption": {"log10_prefactor_per_second_at_400_C": 18.1, "log10_rate_constant_per_second": {"r²SCAN+rVV10": [11.6, 13.0, "at once"], "rev-vdW-DF2": ["at once", "at once", "at once"], "optB88-vdW": [11.1, 12.7, "at once"], "HSE06-D3(BJ)": [11.6, 13.1, "at once"]}}}, "other_reactions": [{"equation": "O–[C₆H₁₁]* + MoO₂Cl₂ → O–MoOCl₂(O[C₆H₁₁])*, where the inhibitor's group is in square brackets", "doubts": ["Some of these results are doubtful; see the notes after them."], "r²SCAN+rVV10": {"reaction_energy_eV": -0.91}, "notes_on_the_results": {"doubts": ["At 400 °C its product mostly falls back.", "Other bonds changed too, or an inhibitor was pushed up, and the energies include that."]}}], "notes_on_the_results": {"doubts": ["D3's coefficients for Mo switch near these structures, by a step of about 0.17 eV for each such atom, so HSE06-D3(BJ)'s values are less sure."]}}}, "precursor_on_a_layer_with_one_molecule_missing": {"oxidised Mo": {"note": "These take the layer as given, though r²SCAN+rVV10 doesn't show it to stay at 550 °C.", "cell": "1.46 nm², with 153 atoms in the slab and its layer, 1×1 k-points and a cutoff of 540 eV", "doubts": ["Some of these results are doubtful; see the notes after them."], "not_searched": ["The clean face's reaction O–H* + MoO₂Cl₂ → O–MoOCl₂(OH)* wasn't searched here.", "The clean face's reaction MoO₂Cl₂ → MoO₂Cl* + Cl* wasn't searched here."], "whole_molecule": {"shortest_distances_Å": {"its Mo to the face's O": 2.16}, "height_of_its_Mo_above_the_undisturbed_layer's_highest_heavy_atom_Å": 0.4, "bader_charge_of_the_bound_molecule_e": -0.08, "binding_energy_eV": {"r²SCAN+rVV10": -0.72, "rev-vdW-DF2": -0.56, "optB88-vdW": -0.77, "HSE06-D3(BJ)": -0.78, "spread": "0.22 eV (31%)"}, "vibrations": "estimated", "desorption": {"log10_prefactor_per_second_at_400_C": 18.1, "log10_rate_constant_per_second": {"r²SCAN+rVV10": [11.4, 12.9, "at once"], "rev-vdW-DF2": [13.0, "at once", "at once"], "optB88-vdW": [11.0, 12.6, "at once"], "HSE06-D3(BJ)": [10.8, 12.5, "at once"], "spread": [2.2, null, null]}}}, "other_reactions": [{"equation": "O–[C₆H₁₁]* + MoO₂Cl₂ → O–MoO₂Cl* + [C₆H₁₁]Cl, where the inhibitor's group is in square brackets", "doubts": ["Some of these results are doubtful; see the notes after them."], "r²SCAN+rVV10": {"reaction_energy_with_the_by_product_in_the_gas_eV": 0.17}, "notes_on_the_results": {"doubts": ["Its saddle wasn't followed down to the reactants and the products."]}}], "notes_on_the_results": {"doubts": ["D3's coefficients for Mo switch near these structures, by a step of about 0.17 eV for each such atom, so HSE06-D3(BJ)'s values are less sure."]}}}}